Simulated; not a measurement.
{"formula": "YScH2Br4", "space_group": "P-6m2", "property": "spin–orbit splittings at the band edges", "method": {"name": "r²SCAN with spin–orbit coupling", "program": "dft", "known_error": "In our tests on 11 semiconductors with no atom heavier than tellurium, r²SCAN's split-off energies were typically 5% under the measured ones (in Carrier and Wei, arXiv:cond-mat/0403409), while its gaps are usually too narrow, and its spin splittings have had only one test against measurement (Sakano et al., arXiv:1205.3005)."}, "notes": ["The bands, and so the gap, were made self-consistent with spin–orbit coupling, with no atom moved.", "The remaining notes are on the crystal's structure and ground state.", "The gap of a halide in r²SCAN+rVV10 is typically 25 to 35% too narrow, by our tests."], "structure": {"cell": {"a": 3.706, "c": 13.917}, "sites": [["Y", "1a", 0, 0, 0], ["Sc", "1b", 0, 0, 0.5], ["H", "1c", "1/3", "2/3", 0], ["H", "1f", "2/3", "1/3", 0.5], ["Br", "2h", "1/3", "2/3", 0.3703], ["Br", "2i", "2/3", "1/3", 0.1397]], "relaxed_in": "r²SCAN+rVV10", "starting_structure": "a calculated one from the Open Quantum Materials Database"}, "values": {"r²SCAN_gap_without_the_coupling_eV": 3.06, "r²SCAN_gap_with_the_coupling_eV": 3.01, "valence_top_at": "Γ", "conduction_bottom_at": "Γ", "valence_spin_splitting_meV": 0, "valence_spin_splitting_coefficient_α_eV_Å": "under 0.05", "conduction_spin_splitting_meV": 0, "conduction_spin_splitting_coefficient_α_eV_Å": "under 0.05"}, "ground_state": {"method": "r²SCAN+rVV10", "program": "dft", "energy_above_hull_meV_per_atom": 17, "magnetic_order": "none"}, "notes_on_the_results": {"notes": ["Without the coupling, the conduction edge at Γ has three levels within 52 meV. With it, the second pair of levels there lies 48 meV higher than the first, and the third 75 meV higher. The closest fit to one threefold level has a split-off energy of 51 meV. That doesn't count as a value, since the fit misses one of the levels by 8.6 meV.", "Without the coupling, the valence edge isn't a threefold level that lies clear of the other bands, so it gets no split-off energy.", "Spins at the valence edge: the band's two branches lie within 1 meV of each other. Near Γ they have no splitting that is linear in k, or one with a coefficient under 0.05 eV Å.", "Spins at the conduction edge: the band's two branches lie within 1 meV of each other. Near Γ they have no splitting that is linear in k, or one with a coefficient under 0.05 eV Å."]}, "run_times": {"this_property": ["r²SCAN single point, 2 runs (8 atoms): 5 s (72 k-points) and 8 s (300 k-points) on 4 vCPUs (AMD EPYC).", "r²SCAN single point with band energies, 2 runs (8 atoms, 72 k-points): 6 s (bands at 56 k-points) and 8 s (bands at 11 k-points) on 4 vCPUs.", "r²SCAN+SOC single point with band energies (8 atoms, 72 k-points, with a search for the band edges over many further k-points): 6 s on 16 vCPUs (AMD EPYC).", "Together these used 3.4 vCPU-minutes."]}}